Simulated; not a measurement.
{"formula": "Sc5CoAl4", "space_group": "P4/mmm", "property": "orbital make-up of the electronic states", "method": {"name": "r²SCAN, with Löwdin's projections of the states", "program": "our DFT code", "known_error": "In our tests on 61 crystals, our DFT code and VASP agreed within 0.05 eV on a centre and 1 point on a share nine times in ten, but another choice of orbitals often changes a share by 10 to 60% of itself, and typically moves a centre by 0.1 eV, or by 0.3 for an early metal's d and 0.7 for a metal's p."}, "notes": ["Our DFT code projects the states on free atoms' orbitals, made orthogonal by Löwdin's method, and our own script averages over energy, so counts and shares are approximate.", "A shell's centre is the mean energy of the middle 80% of its filled states, over all its element's atoms, and its marks are the means around their 10% and 90% points. Its count includes its share of the bonds, so a formally empty shell has one too.", "Energies are from the Fermi level, and states are counted down to −12 eV, or −17 for Sc 3d and Al 3p. A shell may have gaps between its marks, so its centre is a mean and needn't be a level. Weight in a distant band can pull a mark far out, and the centre too.", "Densities of states are of both spins, and are converged to about 5%, except beside narrow peaks and in dips. Those at the Fermi level are averaged over about 0.1 eV, so beside a steep edge they take in its tail.", "The rest of the states lies in shells that aren't named, such as most elements' outer s, or in no orbital, as between the atoms. Most metals' empty p shells aren't projected on, so their neighbours' counts and shares take in part of that weight.", "The d shell of Sc is wide enough to take in part of the neighbours' states, so its weight in the filled states and at the Fermi level can be too high.", "The remaining notes are on the crystal's structure and ground state.", "r²SCAN puts the magnetic metals Cr, Fe and Co too low in energy beside many of their compounds, so one that has been made can seem unstable, most of all where that element is among its competing phases.", "r²SCAN can give a metal moments that are too large, or that the real one lacks, and can choose the wrong order."], "values": {"filled_shells": {"Sc 3d": {"electrons_per_atom": 2.0, "centre_eV": -1.81, "lower_mark_eV": -4.5, "upper_mark_eV": -0.4}, "Co 3d": {"electrons_per_atom": 7.8, "centre_eV": -2.14, "lower_mark_eV": -3.3, "upper_mark_eV": -1.2}, "Al 3p": {"electrons_per_atom": 2.4, "centre_eV": -2.58, "lower_mark_eV": -5.7, "upper_mark_eV": -0.9}}, "states_at_the_fermi_level_per_eV_per_atom": 0.37, "mean_states_per_eV_per_atom_in_ranges_from_the_fermi_level": {"−1.5 to 0 eV": 0.63, "−0.3 to 0 eV": 0.42, "0 to 0.3 eV": 0.33, "0 to 1.5 eV": 0.86}, "shares_at_the_fermi_level_percent": {"Sc 3d": 69, "Al 3p": 16, "Co 3d": 4, "the rest": 12}, "states_at_the_fermi_level_per_eV_per_atom_of_its_element": {"Sc 3d": 0.51, "Co 3d": 0.13, "Al 3p": 0.14}}, "structure": {"cell": {"a": 3.279, "c": 17.245}, "sites": [["Sc", "1a", 0, 0, 0], ["Sc", "2g", 0, 0, 0.207], ["Sc", "2g", 0, 0, 0.4135], ["Co", "1d", 0.5, 0.5, 0.5], ["Al", "2h", 0.5, 0.5, 0.1036], ["Al", "2h", 0.5, 0.5, 0.3103]], "relaxed_in": "r²SCAN", "starting_structure": "a calculated one from the Alexandria database"}, "ground_state": {"method": "r²SCAN", "program": "our DFT code", "energy_above_hull_meV_per_atom": 3, "magnetic_order": "ferromagnetic"}, "notes_on_the_results": {"notes": ["Within 1.5 eV of the Fermi level the density of states, per eV and atom and averaged over about 0.1 eV, is highest (1.41) at the upper end of that range. Within 1.5 eV of the Fermi level it is lowest (0.30) at +0.20 eV."]}, "run_times": {"this_property": ["Our DFT code, r²SCAN single point with density of states (10 atoms, 363 k-points, 1,600-point k-mesh for the density of states, spin-polarised): 35 s on 16 vCPUs (AMD EPYC)."]}}